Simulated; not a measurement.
{"formula": "ErVO4", "space_group": "I4_1/amd", "property": "relaxed structure and ground state", "method": {"name": "PBEsol", "program": "our DFT code", "in_general": "The crystal is relaxed with density functional theory in our DFT code, a plane-wave PAW code, using PBEsol, a GGA functional, with spin. DFT starts from a learned potential's guess (PET-MAD or PET-OMat) where that lies near the starting structure, and from the starting structure too where the guess goes far. A few collinear magnetic orders are tried wherever a moment survives, and the relaxation keeps the starting symmetry unless such an order lowers it. All this is at 0 K, for perfectly ordered crystals, without zero-point energy, spin–orbit coupling, a Hubbard U or long-range dispersion forces.", "caveats": ["Holding 4f in the core can leave false steps in formation energy against La and Lu, which keep it in the valence. We haven't measured them in PBEsol. A frozen 4f shell overstates the lanthanides' contraction. In our r²SCAN tests against measured cells, insulators' volumes were typically 2% too large with Pr or Nd and 1 to 2% too small with Dy to Tm, against 0.5% too large with Y, La or Lu.", "Our PAW files hold the 4f electrons of Er in the core, as those of a trivalent ion, so its 4f moments and levels are left out unless a method treats that shell by name."]}, "notes": ["Er is calculated as trivalent, with its 4f electrons held in the core, so their moment and levels are left out. Its PAW file is pslibrary's, regenerated by Quantum ESPRESSO 7.5's atomic code with an added f projector that was set by agreement with VASP.", "Holding 4f in the core can leave false steps in formation energy against La and Lu, which keep it in the valence. We haven't measured them in PBEsol. A frozen 4f shell overstates the lanthanides' contraction. In our r²SCAN tests against measured cells, insulators' volumes were typically 2% too large with Pr or Nd and 1 to 2% too small with Dy to Tm, against 0.5% too large with Y, La or Lu."], "structure": {"origin_choice": 2, "cell": {"a": 7.049, "c": 6.194}, "sites": [["Er", "4a", 0, 0.75, 0.125], ["V", "4b", 0, 0.25, 0.375], ["O", "16h", 0, 0.0642, 0.1986]], "relaxed_in": "PBEsol", "starting_structure": "a measured one from the Crystallography Open Database", "before_relaxation": {"space_group": "I4_1/amd", "origin_choice": 2, "cell": {"a": 7.098, "c": 6.272}, "sites": [["Er", "4a", 0, 0.75, 0.125], ["V", "4b", 0, 0.25, 0.375], ["O", "16h", 0, 0.063, 0.2]]}}, "values": {"volume_Å3_per_atom": 12.82, "density_g_per_cm3": 6.09, "formation_energy_eV_per_atom": -3.11, "band_gap_eV": 2.92, "least_direct_gap_eV": 2.92, "magnetic_order_without_4f_moments": "none"}, "measured": ["Measured at an unlisted temperature: a = 7.098 Å and c = 6.272 Å (Baglio and Sovers, Journal of Solid State Chemistry 3, 458, 1971; COD 1527109). The relaxed volume is 2.6% smaller. In the measured cell, the relaxed fractional coordinates put every atom within 0.02 Å of its measured place."], "notes_on_the_results": {"notes": ["Relaxed ErVO₄: space group I4_1/amd, 12 atoms in the primitive cell, 12.82 Å³ per atom, 6.09 g/cm³", "Neighbours: Er has 8 O (4 at 2.26 and 4 at 2.39 Å). V has 4 O at 1.71 Å [VO₄ tetrahedron, angles 100 to 114°]. O has 1 V at 1.71 Å and 2 Er at 2.26 and 2.39 Å. The shortest Er–V distance is 3.10 Å, Er–Er 3.85 Å and V–V 3.85 Å.", "Formation energy: −3.110 eV per atom, from hcp Er (space group P6_3/mmc), bcc V (space group Im-3m) and O₂ molecules.", "Magnetism: no moments survive from a start with parallel spins. Er's 4f moment is left out, since its 4f electrons are held in the core.", "Band gap (PBEsol): 2.92 eV, direct, at Γ."]}, "run_times": {"this_calculation": ["The learned potential PET-OMat, first guess at the structure, which DFT may not use (12 atoms): 9 s on 4 vCPUs (AMD EPYC).", "Our DFT code, PBEsol single point, 2 runs (12 atoms): 7 s (256 k-points) and 9 s (4×4×4 k-mesh, spin-polarised) on 4 vCPUs (Intel Xeon).", "Our DFT code, PBEsol relaxation (12 atoms, 4×4×4 k-mesh, 6 steps): 7 s on 4 vCPUs (AMD EPYC).", "Our DFT code, PBEsol single point with band energies, 2 runs (12 atoms, 4×4×4 k-mesh): 4 s (bands at 60 k-points) and 5 s (bands at 9 k-points) on 4 vCPUs.", "Together these used 2.7 vCPU-minutes."]}}